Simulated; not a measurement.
{"formula": "Rh2Te2IBr", "space_group": "Cm", "property": "Bader charges", "method": {"name": "r²SCAN+rVV10, with Bader's analysis of the density", "program": "our DFT code", "known_error": "In our tests on over 100 crystals, our DFT code's and VASP's mean charges of an element differed by 0.01 e in the median, and by about 0.3 e at most, in perchlorates, where our DFT code's match a calculation with all the electrons."}, "notes": ["Sites are numbered by element in the order of the structure's list, and are given only where an element's atoms differ by 0.05 e or more.", "A Bader charge is not an oxidation state: in a salt it's usually smaller, and in an alloy it also counts how the atoms share the space.", "Our own script averages the atoms' charges, and gives any maximum of the density on a bond between two like atoms of a non-metal or metalloid to those atoms.", "The values leave out spin–orbit coupling.", "The remaining notes are on the crystal's structure and ground state.", "With spin–orbit coupling a gap in r²SCAN+rVV10 is usually too narrow, so it needn't be nearer the real one than the gap without."], "caution": "The crystal's structure or ground state is in some doubt; see the notes after the results.", "values": {"mean_charges_e": {"Rh": 0.04, "Te": 0.27, "I": -0.19, "Br": -0.43}, "charges_of_unlike_sites_e": {"Te1": 0.31, "Te2": 0.23}, "mean_basin_volumes_Å3": {"Rh": 17.5, "Te": 30.6, "I": 33.8, "Br": 29.5}}, "structure": {"cell": {"a": 14.212, "b": 3.803, "c": 6.88, "beta": 121.04}, "sites": [["Rh", "2a", 0, 0, 0], ["Rh", "2a", 0.5003, 0, 0.4924], ["Te", "2a", 0.1064, 0, 0.4357], ["Te", "2a", 0.3904, 0, 0.051], ["I", "2a", 0.6288, 0, 0.9579], ["Br", "2a", 0.8819, 0, 0.5456]], "relaxed_in": "r²SCAN+rVV10", "starting_structure": "a calculated one from the Open Quantum Materials Database"}, "ground_state": {"method": "r²SCAN+rVV10", "program": "our DFT code", "energy_above_hull_meV_per_atom": 9, "magnetic_order": "none"}, "notes_on_the_results": {"notes": ["The remaining notes are on the crystal's structure and ground state.", "In our tests on compounds of Rh, Ir, Pd, Pt or Au with oxygen or a halogen, so narrow a gap in r²SCAN+rVV10 was typically 45 to 65% narrower than HSE06's, which may itself be too wide."]}, "run_times": {"this_property": ["Our DFT code, r²SCAN+rVV10 single point with Bader charges (6 atoms, 240 k-points): 57 s on 4 vCPUs (Intel Xeon)."]}}